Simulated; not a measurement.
{"formula": "Cu6Hg3As4S12", "space_group": "R3", "property": "point defect", "of": {"defect": "S vacancy", "site": ["S", "9b", 0.11, 0.3448, 0.7197]}, "method": {"name": "DD-RSH-CAM supercell at one k-point, with the atoms held where r²SCAN left them after a search in PBEsol, and corrected for its size", "program": "VASP 6.6.1, with our DFT code for the band gap and the permittivities, and pydefect 0.10.1 for the correction", "known_error": "Seven anion vacancies' levels were 0.2 eV from measured ones on average."}, "notes": ["Only the nearest neighbours are listed, so longer bonds may be left out.", "The remaining notes are on the crystal's structure and ground state.", "r²SCAN puts Cu's and Ag's filled d levels too high, so such a compound's gap is typically 0.6 to 1.1 eV too narrow, and can close."], "caution": "Some of these results are doubtful; see the notes after them.", "values": {"host_band_gap_eV": 1.51, "stable_charges": null, "transition_levels": [{"charges": "0/-2", "above_valence_band_eV": null, "below_conduction_band_eV": null}]}, "structure": {"cell": {"a": 13.78, "c": 9.332}, "sites": [["Cu", "9b", 0.0347, 0.5964, 0], ["Cu", "9b", 0.0515, 0.1551, 0.6728], ["Hg", "9b", 0.109, 0.3638, 0.9971], ["As", "3a", 0, 0, 0.3093], ["As", "9b", 0.1698, 0.1164, 0.9906], ["S", "9b", 0.0386, 0.6099, 0.754], ["S", "9b", 0.0588, 0.1665, 0.4266], ["S", "9b", 0.11, 0.3448, 0.7197], ["S", "9b", 0.1933, 0.1295, 0.7486]], "relaxed_in": "r²SCAN", "starting_structure": "a measured one from the Crystallography Open Database"}, "ground_state": {"method": "r²SCAN", "program": "our DFT code", "energy_above_hull_meV_per_atom": 29, "magnetic_order": "none"}, "notes_on_the_results": {"notes": ["Those differ slightly, which adds to the error of any difference between the runs, and can by itself fail a check.", "Charges from +2 to −4 were calculated, in a supercell of 50 atoms whose images lie 10.1 Å apart. There, at one mean-value k-point, away from Γ, VASP relaxed 24 defect structures with PBEsol, and then, with r²SCAN, the best at each charge that the defect held. A relaxation stops, often at its first step in the second functional, once it is predicted to gain under 4 meV more in the first or 8 meV in the second, and that gain is counted. One that runs out of steps may have up to 50 meV left. The size correction (after Kumagai and Oba) uses a static permittivity of 15.3 to 15.5 by axis, from our DFT code's perturbation theory with r²SCAN. That functional gives this crystal a direct gap of only 0.53 eV, so the permittivity is a rough one, from a coarse k-mesh that avoids the points of high symmetry. Of three sites it is on the one that is lowest at a charge of +2, by 0.17 and 0.53 eV in PBEsol. Its other charges were started only there, and on another site its levels may differ. Of the four sites that S has, only three were calculated.", "VASP then ran DD-RSH-CAM on six of the defect's structures and on the perfect cell, with the atoms held. Those are the states that were stable in r²SCAN or might become so, and the hybrid hasn't tested any other charge. The valence-band top is the perfect cell's highest level, moved by r²SCAN's step from its k-point to the true top, and the gap of 1.5 eV is DD-RSH-CAM's by our DFT code. These values leave out spin–orbit coupling, which hardly changes the ground state's gap. DD-RSH-CAM's share of exact exchange falls from 100% at short range to 9% at long range, which is the inverse of the crystal's electronic permittivity, and is half way between at 0.4 Å. In our tests DD-RSH-CAM gives Cu₂O its measured gap, but makes those of CuCl, CuBr and CuI 0.5 to 0.8 eV too wide.", "As the Fermi level rises through the gap, the defect's charge seems to go from 0 to −2. (0/−2) isn't settled: at a charge of −1, the search for a trapped hole found only one that has at most a quarter of its orbital on any one atom, and whose depth this method can't give. Whatever that state's energy, the charges 0 and −2 cross 0.94 eV above the valence-band top and 0.57 eV below the conduction-band bottom. The charge of 0 may not be stable at all, since the state at a charge of −1 may lie lower. No positive state was found to be stable in the gap (though +2 misses by only 0.01 eV).", "Counting from the valence-band top, the study from r²SCAN's energies, in HSE06's gap of 1.2 eV, has (0/−2) unsettled at 0.23 eV. Not all of that study's levels are settled.", "At a charge of 0, one Hg atom nearby moves 1.3 Å towards the site, and then has 1 Hg at 2.68 Å, 2 S at 2.68 to 2.90 Å, 1 Cu at 3.02 Å and 1 As at 3.26 Å. At a charge of −2, one Hg atom nearby moves 1.3 Å towards the site, and then has 2 S at 2.64 to 2.97 Å, 1 Hg at 2.69 Å and 1 Cu at 3.04 Å, while one other Hg atom moves 0.7 Å towards the site."]}, "run_times": {"this_property": ["Our DFT code, r²SCAN DFPT permittivity and Born charges with their ground state (25 atoms, 100 k-points, further k-points of its own for the field's response): 3.4 min on 16 vCPUs (AMD EPYC).", "Our DFT code, RPA@r²SCAN dielectric matrix at one q-point with its ground state (25 atoms, 1 k-point, 2,134 empty bands, 100 eV screening cutoff): 28 s on 16 vCPUs (AMD EPYC).", "Our DFT code, DD-RSH-CAM single point (25 atoms, 28 k-points): 5.5 min on 16 vCPUs (AMD EPYC).", "Our DFT code, DD-RSH-CAM's screened stand-in single point with band energies (25 atoms, 28 k-points, bands at 2 k-points): 6.5 min on 16 vCPUs (AMD EPYC).", "Our DFT code, HSE06 single point with band energies (25 atoms, 28 k-points, bands at 2 k-points): 4.8 min on 16 vCPUs (AMD EPYC).", "Our DFT code, r²SCAN single point with band energies (25 atoms, 54 k-points, bands at 4 k-points): 15 s on 16 vCPUs (AMD EPYC).", "Our DFT code, r²SCAN DFPT permittivity and Born charges with their ground state (25 atoms, 3×3×3 k-mesh): 11 min on 16 vCPUs (AMD EPYC).", "Our DFT code, r²SCAN DFPT Γ-point phonons with their ground state (25 atoms, 3×3×3 k-mesh): 2.9 min on 16 vCPUs (AMD EPYC).", "pydefect, finite-size charge corrections, 35 runs: 2 to 4 s each on 4 vCPUs, summing to 75 s.", "Its runs, timed or not, include those on the perfect crystal, and the semilocal search for the defect's structures."]}}